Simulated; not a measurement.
{"formula": "Nb2Ni3Zn", "space_group": "Fmmm", "property": "plasma frequency and Fermi velocity", "method": {"name": "r²SCAN", "program": "The DFT code and BoltzTraP2 26.3.1", "known_error": "In our tests on 28 metals, its plasma frequencies missed the measured ones by 13% in the median and were mostly too high, most of all in the magnets Fe and FeSn, at 1.7 and 2.6 times the measured."}, "notes": ["BoltzTraP2 interpolated the bands from 1595 irreducible k-points. The sums over the Fermi surface are at 300 K, without spin–orbit coupling. The plasma frequency is Drude's, unscreened. All electrons are taken to have one mean free path λ, which isn't calculated. Correlations that make electrons heavier are left out."], "values": {"plasma_frequency_eV": 4.66, "rms_fermi_velocity_1e5_m_per_s": 4.16, "resistivity_times_mean_free_path_1e-16_ohm_m2": 10.1, "lowest_plasma_frequency_eV": 3.88, "highest_plasma_frequency_eV": 5.9, "resistivity_times_mean_free_path_along_best_axis_1e-16_ohm_m2": 6.85, "resistivity_times_mean_free_path_along_worst_axis_1e-16_ohm_m2": 13.3}, "structure": {"cell": {"a": 5.216, "b": 8.394, "c": 14.487}, "sites": [["Nb", "8f", 0.25, 0.25, 0.25], ["Nb", "8g", 0.246, 0, 0], ["Ni", "8i", 0, 0, 0.1675], ["Ni", "16m", 0, 0.2494, 0.4162], ["Zn", "8i", 0, 0, 0.334]], "relaxed_in": "r²SCAN", "starting_structure": "a calculated one from the Alexandria database"}, "ground_state": {"method": "r²SCAN", "program": "dft", "energy_above_hull_meV_per_atom": 64, "magnetic_order": "none"}, "notes_on_the_results": {"notes": ["The plasma frequency is 5.90 eV along a, 3.92 along b and 3.88 along c, with a root mean square of 4.66. On their own k-mesh, these sums have 0.63 states per eV and atom at the Fermi level.", "The resistivity times λ is 6.85 × 10⁻¹⁶ Ω m² along a, 13.1 along c and 13.3 along b, with a harmonic mean of 10.1."]}, "run_times": {"this_property": ["r²SCAN single point with band energies, 8 runs (12 atoms, 288 k-points): from 9 s (bands at 97 k-points) to 51 s (bands at 320 k-points) on 16 vCPUs (AMD EPYC), summing to 3.3 min.", "BoltzTraP2, band interpolation and Boltzmann transport, 4 runs (12 atoms, 9 bands): from 6 s (97 irreducible k-points) to 19 s (1,595 irreducible k-points) on 4 vCPUs (AMD EPYC), summing to 40 s.", "Together these used 56 vCPU-minutes."]}}